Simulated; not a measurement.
{"title": "Selective deposition: binding and first reactions of MoF₆ [molybdenum hexafluoride] on chlorinated monoclinic HfO₂(-111), with 2.3 terminal Cl and 6.9 bridging Cl per nm²", "notation": "A star marks what is bound to the surface.", "series": [{"series": "Selective deposition: MoF₆ [molybdenum hexafluoride] on each surface", "what_changes": "the surface"}, {"series": "Selective deposition: each precursor on chlorinated monoclinic HfO₂(-111), with 2.3 terminal Cl and 6.9 bridging Cl per nm²", "what_changes": "the precursor"}], "method": {"slab": "The slab was cut from the bulk crystal, with 3 trilayers, of which the lowest is held. Some of the top layer's O were each exchanged for two Cl, at places that were sought with the learned potential PET-MAD and ranked in r²SCAN+rVV10. Its back has the same ending, which is held too. For this record DFT relaxed all but the 42 held atoms of the slab's 120 (Hf₃₆O₆₀Cl₂₄), in a periodic cell of 11.87 by 12.09 Å at 114° (1.31 nm²) that is 30 Å high.", "dft": "Plane-wave PAW DFT, with a cutoff of 570 eV (around which the plane waves fade out), the Γ point alone, Gaussian smearing of 0.01 eV and a dipole correction. Each gas is one molecule in a box, at the same cutoff. Structures were converged on r²SCAN+rVV10's own forces, to 0.03 eV/Å unless a doubt says otherwise, by our optimiser, in which a learned potential only chooses the next point. Each energy is then a single point with a search for lower electronic states, magnetic ones included. The values in HSE06-D3(BJ), optB88-vdW, rev-vdW-DF2 and ωB97M-V are such single points on r²SCAN+rVV10's structures, and not those methods' own minima or saddles.", "search_for_poses": "Poses of the whole molecule were proposed by the learned potential PET-MAD-S 1.6.0 and another learned potential, from 240 starts and by brief heating. DFT relaxed 7 of the lowest. The bound state is the lowest that stayed whole, of those and of the reactions' own starts, and a lower one may exist.", "search_for_reactions": "The sorts of reaction were chosen by rule, from the molecule's groups and the face's sites. Each was searched with the potential PET-MAD (PET-MAD-S 1.6, learned from r²SCAN without spin), with D3(BJ) added, from many docked starts at a few sites of each kind and from the lowest poses, by climbing from half-made bonds and by driving them. A second search with a learned potential proposed further paths. DFT followed the likeliest paths of the likeliest sorts, going by their tops and by how firmly their products are held. A product is its own path's, and a lower one may lie at another site. A saddle has a negative curvature in DFT, and was followed down on both sides. No barrier was searched for between the gas, the bound state and a path's own start. A lower path, or another reaction altogether, may exist.", "warnings": "The optimiser's points go through the program's interface for dynamics, which can warn of a trajectory's energy whenever the search jumps to an unrelated structure. A real change of electronic state at a given structure shows against its single point, and is then listed as a doubt.", "states": "All of these are r²SCAN+rVV10's, unless a key names another method. An atom's number is its place in the cell, and a bonded neighbour is any atom within about 1.3 times the sum of the covalent radii, which at a saddle can be a mere contact. Energies count from the surface before the step, with any arriving gas far away. An imaginary wavenumber is from DFT's curvature along a direction that the optimiser's model gave, so its size is a lower limit. A slab's gap and edges are those of the whole thin slab at its k-points, surface states and underside included, so they aren't the material's own. Where a molecule has no bound empty level, its LUMO is a state of its box. The dipole is the whole cell's, and is positive where its positive end is on top. Lists of vibrations hold the other atoms still, and so can give a smaller imaginary one. Positions are those of the molecule and the atoms that hold it, with the vacuum along +z."}, "known_errors": ["This method's transition states missed our check against measurements: r²SCAN+rVV10 put 18 of 19, mostly of small molecules on silicon and metals, lower against the gas than experiments do, and was off by 0.38 eV on average (76% of their mean size, or 3.7 decades in a rate at 250 °C), and rev-vdW-DF2 by 0.30 eV (59%). A second check judged r²SCAN+rVV10's mean errors by pass marks that we fixed beforehand. Its measurements are mostly of small molecules, and its desorptions mostly of weakly bound ones, near 200 K. The 55 free-energy barriers to desorption from metals were 22% off, mostly too high, which passes, but is no better than guessing one value for all (rev-vdW-DF2 was 30% off, mostly too low, and misses). Without Au and Ag r²SCAN+rVV10's error is 32%, which would miss. The 31 on bare oxides and graphite were 18% off, which passes (rev-vdW-DF2 was 29% off, and misses). The 20 prefactors of desorption were 1.5 decades off, mostly too high, which only just passes, but is no better than guessing one value for all. The 16 free-energy barriers to a first reaction on metals were 26% off, mostly too low, which misses (rev-vdW-DF2 was 26% off, mostly too low, and misses). The 14 free-energy barriers to a layer's decomposition on metals were 51% off, mostly too high, which misses, and is no better than guessing one value for all (rev-vdW-DF2 was 50% off, and misses). The worst was four times too high, in a perfect layer that left its fragments no free site, and 3 more layers gave no value. The 10 chances that a precursor reacts at a collision were 4.2 decades off, too high in 8, which misses, and is no better than guessing one value for all (rev-vdW-DF2 was 4.0 decades off, too high in 8, and misses). About half of those references are our estimates from the dose that saturates a face, whereas the calculation is for its best site. The 12 chances that H₂ or CH₄ reacts at a collision with a metal were 1.6 decades off, too high in 12, which passes (rev-vdW-DF2 was 1.0 decades off, too high in 10, and passes). The 43 full layers' densities were 27% off, which misses. On metals the outcome was right for 42 of 43 molecules that react on heating, and 18 of 27 that leave whole, which misses. Another 5 of its slowest cases hadn't ended. No rate was checked for a precursor of Mo, Ru or Hf, on a native oxide, or for any precursor on a layer.", "In r²SCAN+rVV10, 39 bound states moved by 0.02 eV on average (1% of the binding), and by 0.2 eV at most. The tops of 34 fastest reactions moved by 0.11 eV (11% of the barrier): four were lower by 0.1 to 0.5 eV, and three were higher, the worst by 0.8 and 1.2 eV. Once a slower reaction's top fell by 0.5 eV, which made it the fastest. Both searches share their potentials and their rules for sites, so they can miss the same path.", "Outside the rates, energies are electronic ones, extrapolated to no smearing, with no zero-point, thermal or entropy terms and no spin–orbit coupling. They hold for this slab and coverage, and the slab's size wasn't varied for this case.", "The face is one ideal slab, without steps, defects or impurities other than any that its description names, and it carries one such molecule in each cell.", "These are calculated steps on ideal slabs, and no forecast of whether or where a film grows, even where the methods agree. A rule that we built on such steps called 22 of 50 published cases of selective deposition rightly (44%), where always saying “no selectivity” gets 25."], "doubts": ["Its Cl are crowded, as close as about 3 Å, so taking one off also releases strain."], "binding": {"value": {"quantity": "adsorption energy, which is negative where it binds. With its sign turned it's the barrier to desorption, if none lies in the way of adsorption", "eV": {"r²SCAN+rVV10": -0.33, "HSE06-D3(BJ)": -0.41, "optB88-vdW": -0.37, "rev-vdW-DF2": -0.24, "ωB97M-V": -0.33}, "agreement": "The slab's 5 methods with dispersion agree on the sign, and span 0.17 eV, or 52% of r²SCAN+rVV10's value."}, "relaxed_poses_above_the_lowest_in_r²SCAN+rVV10_eV": "0.00, 0.00, 0.01, 0.05, 0.07 (it reacted), 0.08 (it reacted), 0.10 (it reacted). These are the relaxations' own energies, before any search for a lower magnetic state.", "held_by": "no bond or hydrogen bond, going by distances", "shortest_distances_Å": {"its F to the face's Cl": 3.04}, "states": {"the surface alone": {"bonded_neighbours_Å": {"Cl109": "Hf94 2.50, Hf107 2.68, Hf101 2.73"}, "bader_charges_e": {"Cl109": -0.67}, "gap_eV": {"r²SCAN+rVV10": 3.65, "HSE06-D3(BJ)": 4.64}, "band_edges_from_the_vacuum_eV": {"r²SCAN+rVV10": {"highest_filled": -7.85, "lowest_empty": -4.2}, "HSE06-D3(BJ)": {"highest_filled": -8.45, "lowest_empty": -3.81}}, "dipole_e_Å": -0.02}, "the free molecule": {"bonded_neighbours_Å": {"Mo121": "F126 1.83, F127 1.83, F123 1.83, F125 1.83, F124 1.83, F122 1.83", "F123": "Mo121 1.83", "F126": "Mo121 1.83"}, "bader_charges_e": {"Mo121": 3.25, "F123": -0.54, "F126": -0.54}, "homo_lumo_gap_eV": {"r²SCAN+rVV10": 4.87, "HSE06-D3(BJ)": 6.23}}, "the bound molecule": {"bonded_neighbours_Å": {"Cl109": "Hf94 2.48, Hf107 2.67, Hf101 2.72", "Mo121": "F127 1.83, F125 1.83, F122 1.83, F124 1.83, F123 1.83, F126 1.84", "F123": "Mo121 1.83", "F126": "Mo121 1.84"}, "bader_charges_e": {"Cl109": -0.66, "Mo121": 3.25, "F123": -0.55, "F126": -0.57, "sum over the atoms from the gas": -0.03}, "gap_eV": {"r²SCAN+rVV10": 1.44, "HSE06-D3(BJ)": 2.22}, "dipole_e_Å": 0.03}}, "vibrations": {"method": "r²SCAN+rVV10, harmonic, with imaginary wavenumbers written as negative", "moving_atoms": "F6Mo", "zero_point_energy_less_the_reactants_eV": 0.01, "wavenumbers_per_cm": [741, 736, 733, 728, 650, 643, 304, 303, 302, 254, 253, 249, 130, 126, 121, 51, 37, 26, 20, 13, 9]}, "positions_Å": "Hf94 8.40 9.38 14.56; Hf101 5.16 10.72 14.99; Hf107 4.91 7.12 15.14; Cl109 6.65 8.82 16.24; Mo121 6.24 8.53 20.21; F122 5.41 7.29 21.26; F123 7.08 9.77 19.16; F124 7.48 7.28 19.71; F125 7.29 9.02 21.62; F126 5.20 8.01 18.79; F127 4.99 9.77 20.67"}, "reactions": [{"sort": "a swap of its F for the face's Cl", "equation": "Cl* + MoF₆ → F* + MoF₅Cl", "reacting_bonds": {"where_the_path's_search_began": "in place of a Cl atom bonded to one Hf", "bonds_to_form": ["Mo121–Cl119", "F122–Hf102"], "bonds_to_break": ["Mo121–F122"], "bonds_free_to_break_or_stay": ["Cl119–Hf102"]}, "outcome": "One saddle was found on the path.", "doubts": ["Some of these results are doubtful; see the notes after them."], "values": [{"quantity": "barrier, from the bound molecule to the highest saddle", "eV": {"r²SCAN+rVV10": 0.76, "HSE06-D3(BJ)": 0.89, "optB88-vdW": 0.92, "rev-vdW-DF2": 0.94, "ωB97M-V": 0.79}, "agreement": "The slab's 5 methods with dispersion span 0.18 eV, or 24% of r²SCAN+rVV10's value."}, {"quantity": "energy of the highest saddle, from the reactants apart", "eV": {"r²SCAN+rVV10": 0.44, "HSE06-D3(BJ)": 0.48, "optB88-vdW": 0.54, "rev-vdW-DF2": 0.69, "ωB97M-V": 0.46}, "agreement": "The slab's 5 methods with dispersion agree on the sign, and span 0.25 eV, or 57% of r²SCAN+rVV10's value."}, {"quantity": "reaction energy with all the products on the surface, from the reactants apart", "eV": {"r²SCAN+rVV10": -0.37, "HSE06-D3(BJ)": -0.35, "optB88-vdW": -0.48, "rev-vdW-DF2": -0.32, "ωB97M-V": -0.21}, "agreement": "The slab's 5 methods with dispersion agree on the sign, and span 0.27 eV, or 73% of r²SCAN+rVV10's value."}, {"quantity": "reaction energy with the by-product in the gas, from the reactants apart", "eV": {"r²SCAN+rVV10": 0.02, "HSE06-D3(BJ)": 0.16, "optB88-vdW": -0.03, "rev-vdW-DF2": -0.02, "ωB97M-V": 0.19}, "agreement": "The slab's 5 methods with dispersion lie on both sides of zero, and span 0.22 eV."}, {"quantity": "desorption energy of the by-product, which includes the surface's relaxation afterwards, with no barrier searched for", "eV": {"r²SCAN+rVV10": 0.39, "HSE06-D3(BJ)": 0.51, "optB88-vdW": 0.46, "rev-vdW-DF2": 0.3, "ωB97M-V": 0.4}, "agreement": "The slab's 5 methods with dispersion agree on the sign, and span 0.21 eV, or 54% of r²SCAN+rVV10's value."}], "notes": ["Where two minima follow each other on the path, the saddle between them wasn't located. They can differ in conformation or in bonding."], "states": [{"state": "the path's start", "is": "a minimum", "energy_eV": -0.27, "lengths_Å": {"Mo121–Cl119": 4.19, "F122–Hf102": 4.74, "Mo121–F122": 1.83, "Cl119–Hf102": 2.42}, "bonded_neighbours_Å": {"Hf102": "O99 1.98, O105 2.03, O92 2.06, O78 2.17, O85 2.31, Cl119 2.42, Cl110 2.73", "Cl119": "Hf102 2.42", "Mo121": "F124 1.83, F126 1.83, F123 1.83, F125 1.83, F122 1.83, F127 1.84", "F122": "Mo121 1.83"}, "bader_charges_e": {"Hf102": 2.66, "Cl119": -0.66, "Mo121": 3.24, "F122": -0.55, "sum over the atoms from the gas": -0.03}, "gap_eV": {"r²SCAN+rVV10": 1.5, "HSE06-D3(BJ)": 2.27}, "dipole_e_Å": 0.0}, {"state": "the saddle", "is": "a saddle", "energy_eV": 0.44, "lengths_Å": {"Mo121–Cl119": 2.68, "F122–Hf102": 2.76, "Mo121–F122": 1.92, "Cl119–Hf102": 2.66}, "angles_deg": {"F122–Mo121–Cl119": 68, "Hf102–Cl119–Mo121": 104, "Mo121–F122–Hf102": 128, "Cl119–Hf102–F122": 59}, "imaginary_wavenumber_per_cm": 68, "bonded_neighbours_Å": {"Hf102": "O99 1.97, O105 2.02, O92 2.05, O78 2.13, O85 2.31, Cl119 2.66, Cl110 2.72", "Cl119": "Hf102 2.66, Mo121 2.68", "Mo121": "F126 1.84, F123 1.84, F124 1.84, F125 1.84, F127 1.85, F122 1.92, Cl119 2.68", "F122": "Mo121 1.92"}, "bader_charges_e": {"Hf102": 2.69, "Cl119": -0.6, "Mo121": 3.15, "F122": -0.66}, "gap_eV": {"r²SCAN+rVV10": 1.96, "HSE06-D3(BJ)": 2.8}, "dipole_e_Å": -0.24}, {"state": "intermediate 1", "is": "a minimum", "energy_eV": -0.21, "lengths_Å": {"Mo121–Cl119": 2.29, "F122–Hf102": 1.99, "Mo121–F122": 2.48, "Cl119–Hf102": 4.76}}, {"state": "the path's end", "is": "a minimum", "energy_eV": -0.37, "lengths_Å": {"Mo121–Cl119": 2.25, "F122–Hf102": 1.93, "Mo121–F122": 3.53, "Cl119–Hf102": 5.05}, "bonded_neighbours_Å": {"Hf102": "F122 1.93, O99 1.99, O105 2.04, O92 2.07, O78 2.18, O85 2.32, Cl110 2.72", "Cl119": "Mo121 2.25", "Mo121": "F123 1.83, F126 1.83, F124 1.84, F127 1.84, F125 1.84, Cl119 2.25", "F122": "Hf102 1.93"}, "bader_charges_e": {"Hf102": 2.73, "Cl119": -0.36, "Mo121": 3.09, "F122": -0.73}, "gap_eV": {"r²SCAN+rVV10": 1.41, "HSE06-D3(BJ)": 2.19}, "dipole_e_Å": 0.02}, {"state": "the surface after the step", "is": "a minimum", "lengths_Å": {"F122–Hf102": 1.93}, "bonded_neighbours_Å": {"Hf102": "F122 1.93, O99 1.98, O105 2.04, O92 2.07, O78 2.20, O85 2.32, Cl110 2.73", "F122": "Hf102 1.93"}, "bader_charges_e": {"Hf102": 2.73, "F122": -0.72}, "gap_eV": {"r²SCAN+rVV10": 3.66, "HSE06-D3(BJ)": 4.65}, "band_edges_from_the_vacuum_eV": {"r²SCAN+rVV10": {"highest_filled": -7.81, "lowest_empty": -4.15}, "HSE06-D3(BJ)": {"highest_filled": -8.41, "lowest_empty": -3.77}}, "dipole_e_Å": 0.01}, {"state": "the leaving gas", "is": "a molecule of MoClF₅", "lengths_Å": {"Mo121–Cl119": 2.26}, "bonded_neighbours_Å": {"Cl119": "Mo121 2.26", "Mo121": "F123 1.83, F126 1.83, F124 1.83, F127 1.83, F125 1.84, Cl119 2.26"}, "bader_charges_e": {"Cl119": -0.38, "Mo121": 3.09}, "homo_lumo_gap_eV": {"r²SCAN+rVV10": 3.17, "HSE06-D3(BJ)": 4.08}}], "vibrations_at_its_top": {"method": "r²SCAN+rVV10, harmonic, with imaginary wavenumbers written as negative", "moving_atoms": "ClF6Mo", "zero_point_energy_less_the_reactants_eV": 0.05, "wavenumbers_per_cm": [719, 705, 696, 663, 578, 517, 431, 362, 353, 348, 334, 315, 271, 265, 210, 195, 154, 125, 106, 86, 56, 36, 28, -53]}, "positions_Å": {"the saddle": "O78 -1.08 6.55 12.92; O85 -3.21 7.36 14.14; O92 0.87 7.42 14.55; O99 -1.47 8.96 14.96; Hf102 -1.09 7.02 15.00; O105 -2.13 5.30 15.09; Cl110 0.36 5.07 16.20; Cl119 -2.55 7.25 17.21; Mo121 -0.74 7.24 19.19; F122 0.08 7.39 17.46; F123 -0.39 7.83 20.89; F124 -0.97 9.04 18.87; F125 0.96 6.62 19.49; F126 -2.40 7.06 19.97; F127 -1.03 5.45 18.82", "the surface after the step": "O78 -1.12 6.50 12.87; O85 -3.24 7.35 14.16; O92 0.87 7.41 14.50; O99 -1.50 8.98 14.76; Hf102 -1.10 7.05 15.00; O105 -2.16 5.31 15.17; Cl110 0.38 5.15 16.28; F122 -1.56 7.36 16.84"}, "notes_on_the_results": {"doubts": ["Mo121–F122 parted between intermediate 1 and the path's end, where no saddle was located, so the saddles given are those of other parts of the step."]}}], "rates": {"about": "Rates are by transition-state theory, from each named method's energies on r²SCAN+rVV10's structures, with a value for each temperature. The spread is the range of the methods' logarithms. rev-vdW-DF2 and optB88-vdW are close kin, so their agreement shows little. Gases are ideal, with their translation, rigid rotation, symmetry number and spin. Calculated vibrations are r²SCAN+rVV10's harmonic ones, of the whole molecule and of the surface's light atoms that it engages. A small imaginary one counts as real, and any under 50 cm⁻¹ is raised to that. Every site is taken to cover 0.2 nm², to match the calculated one, to ignore its neighbours and to trap each molecule that strikes it while it's empty. Desorption follows from that by detailed balance. “At once” marks a constant over kT/h, about 10¹³ s⁻¹, where this theory fails and no spread is given. A reaction's rate is how fast an unreacted site is converted for good, if that were its only reaction. A product can fall back until its by-product leaves, or until a further step uses it up, which is assumed to take a second. Only the time that a site spends unreacted is counted, so a rate can exceed that step's. The rate includes the wait for a molecule, so it can't exceed the collisions, and methods that all reach that limit may still differ on the barrier. Tunnelling, other conformers and a weakly bound molecule's free gliding are left out, so the spread isn't the whole error. These are single steps on an ideal face, and not rates of growth.", "celsius": [150, 250, 350, 450], "gas_pressure_Pa": 10, "log10_collisions_with_a_site_per_second": [4.2, 4.2, 4.2, 4.1], "the_whole_molecule": {"vibrations": "calculated", "entropy_of_adsorption_J_per_mol_K_at_250_C_and_1_bar": -138, "desorption": {"log10_rate_constant_per_second": {"r²SCAN+rVV10": [12.6, "at once", "at once", "at once"], "rev-vdW-DF2": ["at once", "at once", "at once", "at once"], "optB88-vdW": [12.0, 12.7, 13.1, "at once"], "HSE06-D3(BJ)": [11.7, 12.4, 12.8, 13.1], "ωB97M-V": [12.6, "at once", "at once", "at once"]}}, "log10_share_of_sites_taken_if_it_did_not_react": {"r²SCAN+rVV10": [-8.4, -8.9, -9.3, -9.5], "rev-vdW-DF2": [-9.4, -9.7, -9.9, -10.1], "optB88-vdW": [-7.8, -8.5, -8.9, -9.2], "HSE06-D3(BJ)": [-7.4, -8.2, -8.6, -9.0], "ωB97M-V": [-8.4, -8.9, -9.3, -9.5], "spread": [2.0, 1.5, 1.3, 1.1]}}, "reactions": [{"equation": "Cl* + MoF₆ → F* + MoF₅Cl", "vibrations": "calculated", "over_its_transition_state_from_the_bound_molecule": {"log10_prefactor_per_second_at_250_C": 10.3, "arrhenius_activation_energy_eV_at_250_C": {"r²SCAN+rVV10": 0.76, "rev-vdW-DF2": 0.94, "optB88-vdW": 0.92, "HSE06-D3(BJ)": 0.89, "ωB97M-V": 0.79}, "log10_rate_constant_per_second": {"r²SCAN+rVV10": [1.2, 3.0, 4.1, 5.0], "rev-vdW-DF2": [-0.8, 1.3, 2.7, 3.8], "optB88-vdW": [-0.6, 1.5, 2.9, 3.9], "HSE06-D3(BJ)": [-0.3, 1.7, 3.1, 4.1], "ωB97M-V": [1.0, 2.7, 4.0, 4.8], "spread": [2.0, 1.7, 1.4, 1.2]}}, "log10_reverse_rate_constant_per_second": {"r²SCAN+rVV10": [0.8, 2.7, 3.9, 4.8], "rev-vdW-DF2": [-1.6, 0.7, 2.3, 3.4], "optB88-vdW": [-1.8, 0.6, 2.1, 3.3], "HSE06-D3(BJ)": [0.5, 2.5, 3.7, 4.7], "ωB97M-V": [2.4, 4.0, 5.0, 5.8], "spread": [4.2, 3.4, 2.9, 2.5]}, "desorption_of_its_by_product": {"log10_rate_constant_per_second": {"r²SCAN+rVV10": [12.9, "at once", "at once", "at once"], "rev-vdW-DF2": ["at once", "at once", "at once", "at once"], "optB88-vdW": [12.2, 13.0, "at once", "at once"], "HSE06-D3(BJ)": [11.6, 12.5, 13.1, "at once"], "ωB97M-V": [12.8, "at once", "at once", "at once"]}}, "log10_chance_that_a_colliding_molecule_reacts_before_it_leaves": {"r²SCAN+rVV10": [-11.4, -10.2, -9.3, -8.6], "rev-vdW-DF2": [-14.4, -12.6, -11.4, -10.4], "optB88-vdW": [-12.7, -11.2, -10.2, -9.4], "HSE06-D3(BJ)": [-11.9, -10.6, -9.7, -9.0], "ωB97M-V": [-11.7, -10.4, -9.5, -8.8], "spread": [3.0, 2.4, 2.1, 1.8]}, "log10_rate_per_site_per_second": {"r²SCAN+rVV10": [-7.1, -6.0, -5.1, -4.5], "rev-vdW-DF2": [-10.2, -8.4, -7.2, -6.3], "optB88-vdW": [-8.4, -7.0, -6.0, -5.3], "HSE06-D3(BJ)": [-7.7, -6.4, -5.5, -4.8], "ωB97M-V": [-7.4, -6.2, -5.3, -4.7], "spread": [3.1, 2.4, 2.1, 1.8]}}]}, "run_times": ["placing of the adsorbate's starts, by geometry alone: 3 s on 4 vCPUs (AMD EPYC).", "relaxations with a learned potential, and not DFT, 2 runs (127 atoms): 3 to 31 s each on one shared H100.", "anneals by molecular dynamics, and relaxations with a learned potential, and not DFT, 2 runs (120 to 127 atoms): 44 to 74 s each on one shared H100.", "search for poses with the learned potential PET-MAD-S 1.6.0 and D3 (127 atoms): 1,761 s on 16 vCPUs (AMD EPYC).", "r²SCAN+rVV10 relaxation, with the learned potential PET-MAD choosing the steps, 11 runs (120 to 127 atoms): 59 to 475 s each on 16 vCPUs (AMD EPYC, Intel Xeon).", "r²SCAN+rVV10 single point, with a search for lower electronic states, 9 runs (120 to 127 atoms): 112 to 1,306 s each on 16 vCPUs (AMD EPYC, Intel Xeon).", "r²SCAN+rVV10 relaxation of a molecule in the DFT code, with the learned potential PET-MAD choosing the steps, 2 runs (7 atoms): 32 to 46 s each on 8 vCPUs (AMD EPYC, Intel Xeon).", "r²SCAN+rVV10 single point of a molecule in the DFT code, with a search for lower electronic states, 2 runs (7 atoms): 32 to 61 s each on 8 vCPUs (AMD EPYC, Intel Xeon).", "search for the step's paths with the learned potential PET-MAD and D3(BJ) (127 atoms): 6,240 s on 16 vCPUs (AMD EPYC).", "first guesses at the step's saddles with the learned potential PET-MAD and D3(BJ) (127 atoms): 505 s on 16 vCPUs (AMD EPYC).", "searches for saddles and their ends with a learned potential, and not DFT, 3 runs (127 atoms): 12 to 183 s each on one shared H100.", "turning groups about their bonds, with no energies: 3 s on 4 vCPUs (Intel Xeon).", "checks of the proposed structures with the learned potential PET-MAD and D3(BJ) (127 atoms): 2,093 s on 8 vCPUs (Intel Xeon).", "r²SCAN+rVV10 search for saddles and their ends in the DFT code, with the learned potential PET-MAD choosing the steps (127 atoms): 2,499 s on 32 vCPUs (Intel Xeon).", "rev-vdW-DF2 single point of a molecule in the DFT code, with a search for lower electronic states, 2 runs (7 atoms): 16 to 26 s each on 8 vCPUs (AMD EPYC).", "optB88-vdW single point of a molecule in the DFT code, with a search for lower electronic states, 2 runs (7 atoms): 19 to 30 s each on 8 vCPUs (AMD EPYC).", "HSE06-D3(BJ) single point of a molecule in the DFT code, with a search for lower electronic states (7 atoms): 9 s on one H200.", "ωB97M-V single point of a molecule in the DFT code, with a search for lower electronic states (7 atoms): 13 s on one H200.", "HSE06-D3(BJ) single point of a molecule in the DFT code, with a search for lower electronic states (7 atoms): 42 s on 8 vCPUs (AMD EPYC).", "ωB97M-V single point of a molecule in the DFT code, with a search for lower electronic states (7 atoms): 73 s on 8 vCPUs (AMD EPYC).", "rev-vdW-DF2 single point, with a search for lower electronic states, 2 runs (120 to 127 atoms): 108 to 208 s each on 16 vCPUs (Intel Xeon).", "optB88-vdW single point, with a search for lower electronic states, 2 runs (120 to 127 atoms): 80 to 187 s each on 16 vCPUs (AMD EPYC, Intel Xeon).", "HSE06-D3(BJ) single point, with a search for lower electronic states, 2 runs (120 to 127 atoms): 792 to 1,168 s each on 16 vCPUs (Intel Xeon).", "ωB97M-V single point, with a search for lower electronic states, 2 runs (120 to 127 atoms): 3,493 to 6,180 s each on 16 vCPUs (AMD EPYC, Intel Xeon).", "rev-vdW-DF2 single points on 4 structures in the DFT code, with a search for lower electronic states (127 atoms): 1,027 s on 16 vCPUs (Intel Xeon).", "optB88-vdW single points on 4 structures in the DFT code, with a search for lower electronic states (127 atoms): 329 s on 16 vCPUs (AMD EPYC).", "HSE06-D3(BJ) single points on 4 structures in the DFT code, with a search for lower electronic states (127 atoms): 5,374 s on 16 vCPUs (Intel Xeon).", "ωB97M-V single points on 4 structures in the DFT code, with a search for lower electronic states (127 atoms): 21,593 s on 16 vCPUs (Intel Xeon).", "r²SCAN+rVV10 force constants by finite differences in the DFT code, 5 runs (120 to 127 atoms): 124 to 1,608 s each on 16 vCPUs (AMD EPYC, Intel Xeon).", "r²SCAN+rVV10 force constants by finite differences in the DFT code, 2 runs (7 atoms): 161 to 486 s each on 8 vCPUs (AMD EPYC, Intel Xeon)."]}